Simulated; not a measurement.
{"formula": "ScInTe2", "space_group": "R3m", "property": "relaxed structure and formation energy", "method": {"name": "r²SCAN+rVV10", "program": "dft", "known_error": "On compounds with a large volume per atom in our tests, it missed measured formation enthalpies by 0.06 eV per atom and volumes by 1.7% on average. Its competing phases and elements may have used any of our builds. Put on one zero, their energies agreed within 0.13 meV per atom in nine of ten, but about one magnetic run in fifty ended in another state."}, "notes": ["A learned potential took the relaxation's first steps, and DFT finished it. No distortion of lower symmetry was looked for, except any that an order of spins or orbitals brings, so the crystal may be unstable against one.", "The values with spin–orbit coupling rest on a further run, with no atom moved. All the others leave it out.", "The hull is built from a list of measured and predicted phases of these elements, in the same method. Most of those were relaxed by a learned potential and then loosely by DFT, which in a few left the potential's cell as it was.", "In our tests the cohesive energies of 22 transition metals missed by 0.4 eV per atom on average, and a compound carries its elements' errors in proportion.", "The states at the Fermi level are averaged over about 0.1 eV.", "A label such as Te1 counts that element's sites, in the structure's order.", "The formation energy is relative to hcp Sc (ferromagnetic in r²SCAN+rVV10, unlike the real metal; the moments lower that metal by about 40 meV per Sc atom), fcc In and trigonal Te."], "structure": {"cell": {"a": 4.157, "c": 24.347}, "sites": [["Sc", "3a", 0, 0, 0], ["In", "3a", 0, 0, 0.1675], ["Te", "3a", 0, 0, 0.4033], ["Te", "3a", 0, 0, 0.5979]], "relaxed_in": "r²SCAN+rVV10", "before_relaxation": {"source": "a calculated one from the Alexandria database", "space_group": "R3m", "cell": {"a": 4.194, "c": 24.582}, "sites": [["Sc", "3a", 0, 0, 0], ["In", "3a", 0, 0, 0.1673], ["Te", "3a", 0, 0, 0.4028], ["Te", "3a", 0, 0, 0.5986]]}}, "values": {"formation_energy_eV_per_atom": -0.976, "energy_above_hull_meV_per_atom": 35, "cohesive_energy_eV_per_atom": 3.94, "band_gap_eV": 0.0, "states_at_fermi_level_per_eV_per_atom": 0.08, "unenhanced_sommerfeld_coefficient_mJ_per_K2_per_mol_of_atoms": 0.19, "density_g_per_cm3": 5.67, "volume_Å3_per_atom": 30.36, "magnetic_order": "none", "formation_energy_with_spin_orbit_eV_per_atom": -0.966, "band_gap_with_spin_orbit_eV": 0.0, "states_at_fermi_level_with_spin_orbit_per_eV_per_atom": 0.09, "dimensions_of_bonding": 3, "is_polar": true, "nearest_neighbours_Å": {"Sc–Te": 2.93, "In–Te": 3.37}, "neighbours": {"Sc": "6 Te (3 at 2.93 and 3 at 2.94 Å) [ScTe₆ octahedron]", "In": "6 Te (3 at 3.37 and 3 at 3.38 Å) [InTe₆ trigonal prism]", "Te1": "3 Sc at 2.94 Å and 3 In at 3.38 Å", "Te2": "3 Sc at 2.93 Å and 3 In at 3.37 Å"}, "lowest_mixture_of_other_formulas": [{"formula": "Sc2Te3", "space_group": "Fddd", "share_of_atoms": 0.625, "formation_energy_eV_per_atom": -1.442, "structure_is_from": "the Materials Project"}, {"formula": "In4Te3", "space_group": "Pnnm", "share_of_atoms": 0.292, "formation_energy_eV_per_atom": -0.377, "structure_is_from": "the Materials Project"}, {"formula": "In", "share_of_atoms": 0.083}], "energy_above_that_mixture_meV_per_atom": 35}, "notes_on_the_results": {"notes": ["Through its 6 Te, Sc shares a face with 1 In, edges with 6 Sc and 3 In, and corners with 9 In. Through its 6 Te, In shares a face with 1 Sc, edges with 3 Sc and 6 In, and corners with 9 Sc.", "Another structure of this formula, one built by analogy with a form of TlScTe₂, in space group R-3m, lies 14 meV per atom below the crystal. That structure has a formation energy of −0.990 eV per atom and 30.2 Å³ per atom, and is listed with 4 atoms in its primitive cell. On its own mesh of k-points, that structure's gap is zero in r²SCAN+rVV10.", "No lower state came from starting with parallel spins.", "It has no gap, as the valence and conduction bands overlap, by at least 0.51 eV.", "With spin–orbit coupling it has no gap, as the valence and conduction bands overlap by at least 0.59 eV. Without it there is none, as they overlap by at least 0.51 eV. The two overlaps come from different k-points, so a change in them needn't all be the coupling's."]}, "run_times": {"relaxation_and_ground_state": ["The learned potential PET-MAD, first guess at the structure, which DFT may not use (4 atoms): 12 s on 4 vCPUs (Intel Xeon).", "r²SCAN+rVV10 single point, 4 runs (4 atoms): from 5 s (338 k-points, light settings) to 9 s (338 k-points, spin-polarised, light settings) on 4 vCPUs (AMD EPYC), summing to 30 s.", "r²SCAN+rVV10 relaxation, 2 runs (4 atoms): 11 s (196 k-points, 6 steps) and 12 s (392 k-points, 4 steps) on 4 vCPUs (AMD EPYC).", "r²SCAN+rVV10 relaxation (4 atoms, 2,048 k-points, 4 steps): 17 s on 16 vCPUs (AMD EPYC).", "r²SCAN+rVV10 single point with band energies, 2 runs (4 atoms, 400 k-points): 11 s (bands at 19 k-points) and 16 s (bands at 213 k-points) on 4 vCPUs (AMD EPYC).", "r²SCAN+rVV10 single point with band energies (4 atoms, 400 k-points, bands at 610 k-points): 10 s on 16 vCPUs (AMD EPYC).", "r²SCAN+rVV10 single point with density of states (4 atoms, 1,372 k-points): 8 s on 16 vCPUs (AMD EPYC).", "r²SCAN+rVV10+SOC single point with density of states (4 atoms, 1,372 k-points): 16 s on 16 vCPUs (AMD EPYC).", "r²SCAN+rVV10+SOC single point with band energies (4 atoms, 1,372 k-points, bands at 8 k-points): 19 s on 16 vCPUs (AMD EPYC).", "Together these used 25 vCPU-minutes."]}}